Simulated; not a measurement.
{"material": "amorphous Co₇₉Y₂₁", "nominal_atomic_percent": {"Co": 79.0, "Y": 21.0}, "how_its_cells_were_made": "The learned potential PET-OMat-S 1.0 cooled 4 melts of about 100 atoms (starting temperature 1500 to 1700 K) at 12 to 13 K/ps, with its pressure corrected to DFT's, to 45% of their starting temperature, and then to 300 K in a few ps. VASP, in r²SCAN at one k-point, with collinear spin from a ferromagnetic start, then relaxed each glass's atoms and volume at 0 K. So fast a quench leaves more disorder than a real glass has, and the composition may really crystallise or unmix.", "cell": "Number 1 of 4. One cell's values scatter about the glass's.", "atoms_in_the_cell": {"Co": 79, "Y": 21}, "structure": {"method": "A learned potential's quench, relaxed in r²SCAN by VASP.", "cubic_cell_side_angstrom": 11.391, "positions_angstrom": {"Co": [[7.38, 7.97, 4.12], [1.68, 0.08, 10.84], [8.36, 2.52, 5.19], [4.13, 9.87, 5.95], [8.62, 0.01, 5.44], [2.46, 2.89, 6.71], [0.3, 7.04, 1.14], [2.79, 9.07, 4.24], [7.57, 8.62, 1.68], [9.01, 5.19, 4.02], [6.85, 0.79, 4.02], [9.19, 1.08, 3.28], [10.14, 10.52, 1.97], [4.69, 0.52, 5.03], [7.22, 7.69, 6.5], [3.03, 2.13, 4.09], [9.02, 9.11, 5.65], [9.11, 1.42, 7.31], [4.99, 1.42, 2.75], [7.79, 10.35, 7.46], [10.27, 3.3, 3.28], [3.12, 4.68, 9.93], [5.2, 5.59, 3.11], [3.53, 7.57, 6.67], [6.72, 5.81, 4.83], [4.37, 0.17, 0.77], [1.85, 9.02, 6.74], [9.13, 6.72, 5.7], [3.4, 10.17, 8.25], [8.94, 6.35, 9.33], [0.76, 4.55, 7.06], [5.4, 7.49, 1.25], [7.26, 6.38, 2.38], [8.22, 10.15, 3.5], [4.17, 3.62, 2.69], [5.55, 10.91, 7.59], [10.36, 10.66, 6.94], [0.41, 8.71, 5.03], [9.16, 10.85, 9.17], [0.21, 2.16, 7.12], [5.33, 4.69, 8.66], [10.53, 10.59, 4.36], [5.68, 2.0, 0.53], [3.98, 1.06, 7.22], [5.16, 7.75, 5.02], [1.43, 3.22, 9.07], [1.37, 6.8, 7.19], [10.38, 6.01, 7.58], [0.89, 3.12, 4.88], [7.74, 2.98, 11.25], [0.41, 3.89, 0.85], [3.05, 5.07, 7.64], [9.79, 2.33, 1.04], [0.16, 5.34, 2.96], [6.69, 6.87, 8.81], [7.13, 7.1, 11.13], [0.33, 9.32, 0.79], [4.1, 0.3, 9.87], [9.15, 1.36, 10.38], [10.23, 3.96, 5.75], [11.33, 6.1, 5.2], [0.95, 9.84, 3.01], [7.38, 4.73, 9.8], [3.94, 7.5, 3.04], [10.68, 11.27, 11.24], [3.82, 2.85, 8.71], [11.13, 0.78, 8.87], [2.1, 1.01, 8.7], [6.56, 9.97, 5.47], [6.76, 1.1, 6.35], [10.81, 8.15, 6.96], [8.87, 8.36, 8.13], [1.4, 7.45, 3.2], [5.31, 6.13, 6.87], [10.49, 1.53, 5.21], [5.49, 8.64, 7.51], [1.73, 3.64, 2.8], [0.24, 2.02, 10.82], [3.07, 11.29, 2.92]], "Y": [[1.65, 0.15, 5.7], [5.14, 3.31, 5.64], [2.96, 2.48, 0.24], [7.23, 3.35, 2.75], [7.82, 4.66, 7.03], [9.31, 5.26, 0.79], [0.61, 6.02, 9.89], [0.62, 1.14, 2.36], [0.66, 9.57, 9.14], [7.69, 0.23, 1.06], [9.95, 7.82, 3.09], [5.55, 4.87, 0.21], [5.4, 9.87, 2.97], [3.92, 7.24, 9.39], [2.72, 5.54, 4.78], [9.39, 8.63, 11.02], [10.0, 3.52, 9.1], [2.68, 5.78, 1.25], [2.92, 9.23, 0.82], [6.19, 9.65, 10.15], [6.52, 1.83, 9.05]]}}, "density": {"method": "The volume that VASP's r²SCAN gave after the learned potential's quench.", "known_error": "Against 31 measured amorphous metals it was 3% high on average, and its root-mean-square error in a change was 9%.", "g_per_cm3": 7.33}}